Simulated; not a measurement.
{"formula": "YMgRh2Si2", "space_group": "P-3m1", "property": "orbital make-up of the electronic states", "method": {"name": "r²SCAN, with Löwdin's projections of the states", "program": "our DFT code", "known_error": "In our tests on 61 crystals, our DFT code and VASP agreed within 0.05 eV on a centre and 1 point on a share nine times in ten, but another choice of orbitals often changes a share by 10 to 60% of itself, and typically moves a centre by 0.1 eV, or by 0.3 for an early metal's d and 0.7 for a metal's p."}, "notes": ["Our DFT code projects the states on free atoms' orbitals, made orthogonal by Löwdin's method, and our own script averages over energy, so counts and shares are approximate.", "A shell's centre is the mean energy of the middle 80% of its filled states, over all its element's atoms, and its marks are the means around their 10% and 90% points. Its count includes its share of the bonds, so a formally empty shell has one too.", "Energies are from the Fermi level, and states are counted down to −12 eV, or −17 for Y 4d and Si 3p. A shell may have gaps between its marks, so its centre is a mean and needn't be a level. Weight in a distant band can pull a mark far out, and the centre too.", "Densities of states are of both spins, and are converged to about 5%, except beside narrow peaks and in dips. Those at the Fermi level are averaged over about 0.1 eV, so beside a steep edge they take in its tail.", "The rest of the states lies in shells that aren't named, such as most elements' outer s, or in no orbital, as between the atoms. Most metals' empty p shells aren't projected on, so their neighbours' counts and shares take in part of that weight.", "The d shell of Y is wide enough to take in part of the neighbours' states, so its weight in the filled states and at the Fermi level can be too high."], "values": {"filled_shells": {"Y 4d": {"electrons_per_atom": 2.1, "centre_eV": -2.39, "lower_mark_eV": -7.0, "upper_mark_eV": -0.4}, "Rh 4d": {"electrons_per_atom": 8.5, "centre_eV": -3.24, "lower_mark_eV": -5.4, "upper_mark_eV": -1.5}, "Si 3p": {"electrons_per_atom": 3.0, "centre_eV": -3.6, "lower_mark_eV": -5.7, "upper_mark_eV": -0.8}}, "states_at_the_fermi_level_per_eV_per_atom": 0.38, "mean_states_per_eV_per_atom_in_ranges_from_the_fermi_level": {"−1.5 to 0 eV": 0.39, "−0.3 to 0 eV": 0.4, "0 to 0.3 eV": 0.38, "0 to 1.5 eV": 0.46}, "shares_at_the_fermi_level_percent": {"Rh 4d": 37, "Si 3p": 31, "Y 4d": 20, "the rest": 12}, "states_at_the_fermi_level_per_eV_per_atom_of_its_element": {"Y 4d": 0.46, "Rh 4d": 0.42, "Si 3p": 0.35}}, "structure": {"cell": {"a": 4.176, "c": 6.671}, "sites": [["Y", "1a", 0, 0, 0], ["Mg", "1b", 0, 0, 0.5], ["Rh", "2d", "1/3", "2/3", 0.3556], ["Si", "2d", "1/3", "2/3", 0.7246]], "relaxed_in": "r²SCAN", "starting_structure": "a calculated one from the Alexandria database"}, "ground_state": {"method": "r²SCAN", "program": "our DFT code", "energy_above_hull_meV_per_atom": 80, "magnetic_order": "none"}, "notes_on_the_results": {"notes": ["Within 1.5 eV of the Fermi level the density of states, per eV and atom and averaged over about 0.1 eV, is highest (0.61) at +0.90 eV. Within 1.5 eV of the Fermi level it is lowest (0.24) at −1.05 eV."]}, "run_times": {"this_property": ["Our DFT code, r²SCAN single point with density of states (6 atoms, 600 k-points, 3,240-point k-mesh for the density of states): 9 s on 16 vCPUs (AMD EPYC)."]}}